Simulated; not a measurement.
{"formula": "MoBr3", "space_group": "P6_3/mcm", "property": "relaxed structure and ground state", "method": {"name": "LAK", "program": "VASP 6.6.1", "in_general": "The crystal is relaxed with density functional theory in VASP, a plane-wave PAW code, using LAK, a meta-GGA functional, with spin. DFT starts from a learned potential's guess (PET-MAD or PET-OMat) where that lies near the starting structure, and from the starting structure too where the guess goes far. A few collinear magnetic orders are tried wherever a moment survives, and the relaxation keeps the starting symmetry unless such an order lowers it. All this is at 0 K, for perfectly ordered crystals, without zero-point energy, spin–orbit coupling, a Hubbard U or long-range dispersion forces. VASP gives the energies, forces and stresses, and our own optimiser moves the atoms and the cell, with the stress corrected for the finite cutoff."}, "structure": {"cell": {"a": 6.678, "c": 6.389}, "sites": [["Mo", "2b", 0, 0, 0], ["Br", "6g", 0.3133, 0, 0.25]], "relaxed_in": "LAK", "starting_structure": "a measured one from the Crystallography Open Database", "before_relaxation": {"space_group": "Pmmn", "origin_choice": 2, "cell": {"a": 6.077, "b": 11.442, "c": 6.605}, "sites": [["Mo", "4f", 0.0135, 0.25, 0.2461], ["Br", "2a", 0.25, 0.25, 0.9273], ["Br", "2b", 0.25, 0.75, 0.4427], ["Br", "4e", 0.25, 0.0896, 0.4069], ["Br", "4e", 0.25, 0.5955, 0.9082]]}}, "values": {"volume_Å3_per_atom": 30.85, "density_g_per_cm3": 4.52, "formation_energy_eV_per_atom": -0.877, "band_gap_eV": 2.46, "least_direct_gap_eV": 2.5, "magnetic_order": "antiferromagnetic", "net_spin_moment_μB_per_formula_unit": 0.0, "largest_atomic_spin_moment_μB": 2.13}, "measured": ["Measured at 298 K, in space group Pmmn: a = 6.077 Å, b = 11.442 Å and c = 6.605 Å (Merlino et al., Chemistry of Materials, 2004; COD 4000455). The relaxed volume is 7.5% larger. The relaxed crystal is more symmetric than the measured one: its cell's shape differs by strains of up to 2.6%, and its atoms are displaced by up to 0.09 Å. The measured crystal has twice as many atoms in its primitive cell."], "notes_on_the_results": {"notes": ["Relaxed MoBr₃: space group P6_3/mcm, 8 atoms in the primitive cell, 30.85 Å³ per atom, 4.52 g/cm³", "The crystal began in space group Pmmn with 16 atoms in the primitive cell, and ended within 0.03 Å of this higher symmetry.", "Neighbours: Mo has 6 Br at 2.63 Å and 2 Mo at 3.19 Å [MoBr₆ octahedron]. Br has 2 Mo at 2.63 Å (75° apart).", "The strongest bonds, judged by their lengths, form chains, and the shortest contact between those is Br–Br at 3.98 Å.", "DFT ends in this structure both from the starting structure and from a learned potential's guess.", "Formation energy: −0.877 eV per atom, from bcc Mo (space group Im-3m) and solid Br₂ (space group Cmce).", "Magnetism: antiferromagnetic, with no net moment. Spins are opposed in all of the Mo–Mo pairs at 3.19 Å. The spins form alternating (001) layers, 3.2 Å apart. The moments within atomic spheres, whose radii are about 0.4 of each atom's shortest bond and so grow with it, are Mo ±2.13 μB.", "This is the lowest state found from 27 collinear starts. On one structure close to the final one, rougher runs with fewer k-points give the states these energies in meV per Mo, by the share of Mo–Mo pairs that are opposed: this order (all at 3.19 Å and none at 6.68 Å), −289; all at 3.19 Å and 1/3 at 6.68 Å, −289; all at 3.19 Å and 2/3 at 6.68 Å, −289; half at 3.19 Å and 2/3 at 6.68 Å, −183; parallel, 0. With each relaxed and with the full k-points, this state lies 191 meV per Mo below parallel spins. The list leaves out further states, from −2.0 up. In the list, the state at 0 is a metal.", "Parallel spins gain 630 meV per Mo over the state without moments, to which they first led, when they are relaxed from the opposed order's symmetrised structure, with the net moment held at 12 μB in the primitive cell. That shifts atoms by up to 0.31 Å, and the gain includes any tilts or other moves that come with it. The comparison of the orders is with that state.", "Band gap (LAK): 2.46 eV, indirect, from L to A. The least direct gap is 2.50 eV, at A."]}, "run_times": {"this_calculation": ["VASP, LAK single point, 37 runs (light settings): from 1.9 min (16 atoms, 12 k-points) to 33 min (16 atoms, 32 k-points, spin-polarised) on 4 vCPUs, summing to 5.1 h.", "VASP, LAK single point, 32 runs: from 90 s (8 atoms, 96 k-points, spin-polarised) to 19 min (32 atoms, 16 k-points, spin-polarised, light settings) on 16 vCPUs, summing to 4.5 h.", "The learned potential PET-OMat, finite-difference Hessian to precondition DFT's relaxation, 27 runs: from 7 s to 14 s (both of those: 16 atoms) on 4 vCPUs, summing to 4.2 min.", "VASP, LAK relaxation, 25 runs: from 4.5 min (16 atoms, 48 k-points, 3 steps) to 99 min (32 atoms, 9 k-points, spin-polarised, 13 steps) on 16 vCPUs, summing to 10 h.", "VASP, LAK relaxation, 2 runs (32 atoms, 24 k-points, spin-polarised, 3 steps): 29 to 32 min each on 32 vCPUs (AMD EPYC).", "VASP, LAK single point with band energies (8 atoms, 96 k-points, bands at 150 k-points, spin-polarised): 7.0 min on 16 vCPUs (AMD EPYC).", "Together these used 290 vCPU-hours."]}}